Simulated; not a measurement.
{"formula": "Ti3Mn2Ag", "space_group": "P4/mmm", "property": "electron–phonon coupling and superconductivity", "method": {"name": "Harmonic phonons and their coupling to the electrons by linear response in r²SCAN, without spin–orbit coupling, and then the isotropic Eliashberg equations, with an assumed μ* of 0.13, the conventional value (arXiv:cond-mat/9604124), which we take at the phonons' root mean square energy", "program": "dft", "known_error": "In our tests on 39 superconductors it gave 0.3 to 5.5 times the measured transition temperature, and typically 1.3 times, on 20 its λ was typically 1.5 times the value inferred from experiment, and a few metals that hardly superconduct, or don't, got transitions of up to 12 K."}, "notes": ["The mesh of phonons stands for a supercell 12 Å wide. The electrons' smearing of 0.4 eV, with which the phonons were calculated, can hide a weak charge-density wave. For the sums over the Fermi surface, the phonons and their coupling were interpolated onto a much denser mesh.", "With an eighth of the points on the mesh for the Fermi surface, λ comes out within 1%. The full mesh's density of states is within 3% of the converged one. The phonons' own mesh wasn't refined. At q = (0, 0, 0.5), q = (0.5, 0, 0.5) and q = (0.5, 0.5, 0.5) in the reciprocal axes of the cell that is given, where a distortion would double the primitive cell, the phonons are merely interpolated, so an instability there could be missed.", "A transition temperature of zero means that none was found down to 0.1 K."], "caution": "Some of these results are doubtful; see the notes after them.", "structure": {"cell": {"a": 2.984, "c": 9.746}, "sites": [["Ti", "1a", 0, 0, 0], ["Ti", "2g", 0, 0, 0.2939], ["Mn", "2h", 0.5, 0.5, 0.1573], ["Ag", "1d", 0.5, 0.5, 0.5]], "relaxed_in": "r²SCAN", "starting_structure": "a calculated one from the Open Quantum Materials Database"}, "values": {"electron_phonon_coupling_lambda": 0.32, "lambda_by_the_element_that_moves": {"Ti": 0.15, "Mn": 0.1, "Ag": 0.06}, "three_lowest_branches_share_of_lambda_percent": 23, "most_strongly_coupled_share_of_the_zone_that_gives_half_of_lambda_percent": 39, "superconducting_temperature_K": 0.0, "superconducting_temperature_at_other_mu_star_K": {"0.10": 0.15, "0.16": 0}, "superconducting_temperature_anisotropic_K": 0.0, "sommerfeld_coefficient_with_phonon_enhancement_mJ_per_K2_per_mol_of_formula_units": 9.4, "states_of_both_spins_at_fermi_level_per_eV_per_atom": 0.5, "plasma_energy_eV": 3.5, "root_mean_square_fermi_speed_1e6_m_per_s": 0.37, "coupling_weighted_logarithmic_mean_phonon_energy_meV": 19, "coupling_weighted_root_mean_square_phonon_energy_meV": 24, "lambda_times_mean_square_phonon_energy_meV2": 180, "phonon_energy_below_which_half_of_lambda_lies_meV": 23, "highest_phonon_energy_meV": 44}, "ground_state": {"method": "r²SCAN", "program": "dft", "energy_above_hull_meV_per_atom": 21, "magnetic_order": "none"}, "notes_on_the_results": {"notes": ["The density of states is averaged over much less than 0.1 eV, and a mean over that range differs from it."]}, "run_times": {"this_property": ["r²SCAN single point, 2 runs (6 atoms): 6 s (128 k-points) and 20 s (1,014 k-points) on 4 vCPUs (Intel Xeon).", "r²SCAN relaxation (6 atoms, 486 k-points, 4 steps): 15 s on 4 vCPUs (Intel Xeon).", "r²SCAN DFPT electron–phonon coupling with its ground state, Boltzmann resistivity and Eliashberg equations (6 atoms, 432 k-points, 16-point q-mesh, 8,192-point fine k- and q-mesh): 15 min on 60 vCPUs (Intel Xeon).", "Together these used 15 vCPU-hours."]}}